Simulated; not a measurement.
{"formula": "La2Ru5Ga9", "space_group": "I4/mmm", "property": "optical response and colour of a metal", "method": {"name": "r²SCAN", "program": "dft", "known_error": "In our tests on 21 metals, its reflectance near 633 nm missed the measured one by 4 percentage points in the median, but by 19 to 28 in copper, TiN and AuAl₂, and in an earlier test by 38 in VN."}, "notes": ["The spectrum is that of independent particles, without local fields or spin–orbit coupling. The free electrons' damping isn't calculated, but taken as 0.1 eV. The transitions between bands are smeared by 0.1 eV, and their lifetimes, which would smooth peaks and dips, are left out.", "A reflectance is a flat surface's at normal incidence, and the colour is that of its mirror reflection in daylight. They and ε are means over polarisations. The film is free-standing and has that mean ε, and the sunlight is AM1.5G. The sphere is far smaller than the wavelength, and a value for a range is a mean over photon energy.", "r²SCAN misplaces the f levels of La, so the transitions from or to them are unreliable.", "The lowest plasmon is taken as the first energy at which ε₁ rises through zero with an ε₂ under 2, or under 5 if that zero is sharp. The strongest peak of energy loss can lie far higher. Over 8 eV ε₁ often grazes zero, so the plasmon can be many eV wide, and another zero could have counted. Its energy hasn't been tested against measurement."], "values": {"unscreened_plasma_energy_of_free_electrons_eV": 2.32, "least_unscreened_plasma_energy_over_polarisations_eV": 2.07, "polarisation_of_plasmon_and_onset": "across c", "lowest_plasmon_eV": 15.2, "interband_onset_eV": null, "reflectance_percent": {"450 nm": 45, "550 nm": 47, "633 nm": 50, "650 nm": 50}, "permittivity_at_633_nm": {"ε1": 7.4, "ε2": 20}, "interband_ε2": {"0.5 eV": 12, "0.75 eV": 21, "1 eV": 22, "1.25 eV": 26, "1.5 eV": 24, "2 eV": 19, "3 eV": 14, "5 eV": 12}, "colour_CIELAB": {"L*": 75, "a*": 1, "b*": 3, "C*": 3}, "sunlight_absorbed_by_an_opaque_piece_percent": 51, "daylight_through_a_10_nm_film_percent": 25, "width_of_hyperbolic_range_eV": 0.0, "absorption_of_a_small_sphere_in_water_um2_per_um3": {"400 to 700 nm": 12, "700 to 1350 nm": 4.0}, "mean_interband_ε2_from_800_to_2500_nm": 22}, "structure": {"cell": {"a": 6.212, "c": 13.764}, "sites": [["La", "4c", 0, 0.5, 0], ["Ru", "2a", 0, 0, 0], ["Ru", "4d", 0, 0.5, 0.25], ["Ru", "4e", 0, 0, 0.3243], ["Ga", "2b", 0, 0, 0.5], ["Ga", "16m", 0.2073, 0.2073, 0.1542]], "relaxed_in": "r²SCAN", "starting_structure": "a calculated one, made by putting other elements into a structure from the Materials Project or the Crystallography Open Database and relaxing it with the learned potential PET-OMat"}, "ground_state": {"method": "r²SCAN", "program": "dft", "energy_above_hull_meV_per_atom": 3, "magnetic_order": "none"}, "notes_on_the_results": {"notes": ["The free electrons' plasma energy is 2.32 eV (2.4 across c and 2.1 along c). The plasmon is given for light polarised across c, where the crystal conducts best. That polarisation's ε₁ first rises through zero at 0.45 eV, but with an ε₂ of 15 that is too damped to count as a plasmon. The lowest zero that is sharp, or has little loss, is the plasmon at 15.20 eV.", "Up to 8 eV, the mean ε₂ of the transitions between bands has a local peak of 27 at 1.3 eV. For light polarised across c, the ε₂ of the transitions between bands is already over 1 at 0.3 eV, the lowest energy that is looked at, so no onset is given. A clear window, in which it stays under 1 just above the plasmon, is looked for only where the plasmon lies under 5 eV.", "At 633 nm, depending on the polarisation, it reflects 48% across c and 54% along c, a contrast of 6 points.", "The absorption of a small sphere of it in water has no strong, clear peak between 0.5 and 5 eV, but rises to 41 μm² per μm³ by 5 eV. The sphere's plasmon needs ε₁ near −3.5 and a small ε₂.", "From 4.62 eV to 5.40 eV, ε₁ is negative for one polarisation and positive for another, and that is the widest of several such stretches. But to count as hyperbolic it has to be larger in size than ε₂ in both, and no such range is 0.05 eV wide. Within that stretch it comes nearest at 4.80 eV, where ε is 1.3 + 14i across c and −1.2 + 13i along c."]}, "run_times": {"this_property": ["r²SCAN single point with independent-particle optics (16 atoms, 245 k-points, 238 bands, k·p interpolation between the k-points): 6.8 min on 4 vCPUs (Intel Xeon)."]}}